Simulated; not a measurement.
{"formula": "CsKAs2P", "space_group": "Fmmm", "property": "relaxed structure and formation energy", "method": {"name": "r²SCAN+rVV10", "program": "dft"}, "notes": ["A learned potential took the relaxation's first steps, and DFT finished it. No distortion of lower symmetry was looked for, except any that an order of spins or orbitals brings, so the crystal may be unstable against one.", "The hull is built from a list of measured and predicted phases of these elements, in the same method. Most of those were relaxed by a learned potential and then loosely by DFT, which in a few left the potential's cell as it was.", "Our list of phases has no other structure of this formula, so none was compared."], "caution": "Some of these results are doubtful; see the notes after them.", "structure": {"cell": {"a": 8.434, "b": 9.911, "c": 16.138}, "sites": [["Cs", "8f", 0.25, 0.25, 0.25], ["K", "8h", 0, 0.2462, 0], ["As", "16n", 0.237, 0, 0.4258], ["P", "8i", 0, 0, 0.3586]], "relaxed_in": "r²SCAN+rVV10", "before_relaxation": {"source": "a calculated one from the Open Quantum Materials Database", "space_group": "Fmmm", "cell": {"a": 8.762, "b": 10.04, "c": 16.375}, "sites": [["Cs", "8f", 0.25, 0.25, 0.25], ["K", "8h", 0, 0.245, 0], ["As", "16n", 0.2301, 0, 0.4257], ["P", "8i", 0, 0, 0.3579]]}}, "values": {"formation_energy_eV_per_atom": -0.552, "energy_above_hull_meV_per_atom": 19, "cohesive_energy_eV_per_atom": 2.83, "band_gap_eV": 0.61, "gap_is_direct": false, "least_direct_gap_eV": 0.77, "density_g_per_cm3": 3.47, "volume_Å3_per_atom": 33.72, "magnetic_order": "none", "dimensions_of_bonding": 3, "is_polar": false, "nearest_neighbours_Å": {"As–P": 2.27, "K–P": 3.4, "Cs–P": 3.7}, "neighbours": {"Cs": "4 P at 3.70 Å and 4 As at 3.77 Å", "K": "2 P at 3.40 Å and 8 As (4 at 3.43 and 4 at 3.51 Å)", "As": "1 P at 2.27 Å, 1 As at 2.40 Å (P–As–As 118°), 4 K (2 at 3.43 and 2 at 3.51 Å) and 2 Cs at 3.77 Å", "P": "2 As at 2.27 Å (123° apart), 2 K at 3.40 Å and 4 Cs at 3.70 Å"}, "lowest_mixture_of_other_formulas": [{"formula": "K2As3", "space_group": "Fmmm", "share_of_atoms": 0.5, "formation_energy_eV_per_atom": -0.531, "structure_is_by_analogy": true}, {"formula": "Cs2P3", "space_group": "Fmmm", "share_of_atoms": 0.333, "formation_energy_eV_per_atom": -0.621, "structure_is_from": "the Materials Project"}, {"formula": "Cs2As3", "space_group": "Fmmm", "share_of_atoms": 0.167, "formation_energy_eV_per_atom": -0.591, "structure_is_from": "the Materials Project"}], "energy_above_that_mixture_meV_per_atom": 19}, "notes_on_the_results": {"notes": ["With a gap as narrow as this crystal's, r²SCAN+rVV10 can put the wrong valley lowest, as it does in Ge.", "The formation energy is relative to bcc Cs, bcc K, grey As and black P (measured enthalpies usually start from red P or else from white P, which lies higher).", "No moments survive from a start with parallel spins.", "The band gap is indirect, from the zone-boundary point k = (0, 1, 0) to a point near k = (0.69, 0, 1). At their nearest, the two edges' k-points lie 0.23 Å⁻¹ apart. The least direct gap lies at a point near k = (0.09, 1, 0). Here k is in the reciprocal axes of the conventional cell.", "At its size, the gap in r²SCAN+rVV10 is typically 20 to 40% too narrow, by our tests, and can be under half the real one."], "on_the_method": {"known_error": "On compounds with a large volume per atom in our tests, it missed measured formation enthalpies by 0.06 eV per atom and volumes by 1.7% on average. Its competing phases and elements may have used any of our builds. Put on one zero, their energies agreed within 0.13 meV per atom in nine of ten, but about one magnetic run in fifty ended in another state."}}, "run_times": {"relaxation_and_ground_state": ["The learned potential PET-MAD, first guess at the structure, which DFT may not use (10 atoms): 11 s on 4 vCPUs (AMD EPYC).", "r²SCAN+rVV10 single point, 2 runs (10 atoms): 15 s (32 k-points, spin-polarised) and 19 s (128 k-points) on 4 vCPUs (Intel Xeon).", "r²SCAN+rVV10 relaxation (10 atoms, 63 k-points, 7 steps): 10 s on 16 vCPUs (AMD EPYC).", "r²SCAN+rVV10 single point with band energies (10 atoms, 75 k-points, bands at 88 k-points): 13 s on 16 vCPUs (Intel Xeon).", "r²SCAN+rVV10 single point with band energies, 2 runs (10 atoms, 75 k-points): 16 s (bands at 17 k-points) and 18 s (bands at 20 k-points) on 4 vCPUs (Intel Xeon).", "Together these used 11 vCPU-minutes."]}}